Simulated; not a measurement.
{"formula": "MnCoIrSn", "space_group": "F-43m", "property": "Bader charges", "method": {"name": "r²SCAN, with Bader's analysis of the density", "program": "our DFT code", "known_error": "In our tests on over 100 crystals, our DFT code's and VASP's mean charges of an element differed by 0.01 e in the median, and by about 0.3 e at most, in perchlorates, where our DFT code's match a calculation with all the electrons."}, "notes": ["A Bader charge is not an oxidation state: in a salt it's usually smaller, and in an alloy it also counts how the atoms share the space.", "Our own script averages the atoms' charges, and gives any maximum of the density on a bond between two like atoms of a non-metal or metalloid to those atoms.", "Electrons between the atoms, as in an electride, count as an atom's unless the density has a maximum there.", "The values leave out spin–orbit coupling.", "The remaining notes are on the crystal's structure and ground state.", "r²SCAN puts the magnetic metals Cr, Fe and Co too low in energy beside many of their compounds, so one that has been made can seem unstable, most of all where that element is among its competing phases.", "r²SCAN can give a metal moments that are too large, or that the real one lacks, and can choose the wrong order."], "values": {"mean_charges_e": {"Mn": 0.79, "Co": -0.03, "Ir": -1.42, "Sn": 0.65}, "mean_basin_volumes_Å3": {"Mn": 10.6, "Co": 12.4, "Ir": 20.5, "Sn": 15.0}}, "structure": {"cell": {"a": 6.164}, "sites": [["Mn", "4a", 0, 0, 0], ["Co", "4c", 0.25, 0.25, 0.25], ["Ir", "4d", 0.75, 0.75, 0.75], ["Sn", "4b", 0.5, 0.5, 0.5]], "relaxed_in": "r²SCAN", "starting_structure": "a calculated one from the Open Quantum Materials Database"}, "ground_state": {"method": "r²SCAN", "program": "our DFT code", "energy_above_hull_meV_per_atom": 6, "magnetic_order": "ferromagnetic"}, "run_times": {"this_property": ["Our DFT code, r²SCAN single point with Bader charges (4 atoms, 15×15×15 k-mesh, spin-polarised): 68 s on 4 vCPUs (Intel Xeon)."]}}